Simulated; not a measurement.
{"series": "Adatoms on Ta(110) under 1.5% of biaxial compression", "what_changes": "the adatom", "about": "These values are gathered from the members' own records, and the series may have further members that aren't given here. A pair of members is compared in the methods that have both. The methods disagree on it if two put it in opposite orders, each by more than any stated margin, and it's otherwise too close to tell if one is within that margin. Signs are counted likewise. A percentage is null where the mean size is within the margin. Agreement between methods doesn't show that they're right.", "quantities": [{"quantity": "barrier for hopping, in the easiest direction, in eV", "methods_and_checks": ["Plane-wave PAW in the DFT code. Sites and paths were searched on a learned potential that was corrected to each member's first method, and were converged in every semilocal one, while any hybrid's values are single points. A barrier for hopping is the highest saddle on the lowest route that was found from the adatom's lowest site to a copy of it, less that site's energy. On flat faces, mostly of metals, r²SCAN+rVV10's barriers have a median error of 26% against 87 measurements, which misses our mark of 20%. No strained, capped, alloyed or partly covered metal was among them."], "members": [{"member": "Al", "r²SCAN+rVV10": 0.31, "PBEsol": 0.334, "RPBE": 0.313}, {"member": "Ti", "note": "Its own record lists a doubt.", "r²SCAN+rVV10": 0.137, "PBEsol": 0.253, "RPBE": 0.204}, {"member": "Mn", "r²SCAN+rVV10": 0.254, "PBEsol": 0.364, "RPBE": 0.301}, {"member": "Co", "note": "Its own record lists a doubt.", "r²SCAN+rVV10": 0.452, "PBEsol": 0.532, "RPBE": 0.496}, {"member": "Ni", "r²SCAN+rVV10": 0.468, "PBEsol": 0.481, "RPBE": 0.447}, {"member": "Cu", "r²SCAN+rVV10": 0.302, "PBEsol": 0.324, "RPBE": 0.275}, {"member": "Mo", "r²SCAN+rVV10": 0.573, "PBEsol": 0.576, "RPBE": 0.567}, {"member": "Ru", "r²SCAN+rVV10": 0.647, "PBEsol": 0.628, "RPBE": 0.625}, {"member": "Ag", "r²SCAN+rVV10": 0.273, "PBEsol": 0.284, "RPBE": 0.228}, {"member": "W", "r²SCAN+rVV10": 0.732, "PBEsol": 0.736, "RPBE": 0.716}, {"member": "Ir", "r²SCAN+rVV10": 0.76, "PBEsol": 0.745, "RPBE": 0.725}, {"member": "Pt", "r²SCAN+rVV10": 0.643, "PBEsol": 0.649, "RPBE": 0.598}, {"member": "Au", "r²SCAN+rVV10": 0.411, "PBEsol": 0.411, "RPBE": 0.342}], "agreement": {"margin": 0.02, "all methods": {"on_each_member's_sign": {"agree": 13, "disagree": 0}, "on_each_pair's_order": {"agree": 71, "disagree": 3, "too_close_to_tell": 4}}, "PBEsol against r²SCAN+rVV10": {"on_each_member's_sign": {"agree": 13, "disagree": 0}, "on_each_pair's_order": {"agree": 71, "disagree": 2, "too_close_to_tell": 5}, "mean_difference": 0.0273, "mean_absolute_difference_as_percent_of_the_mean_size": 7.1, "mean_absolute_difference_in_changes_between_members_as_percent_of_their_mean_size": 20.2}, "RPBE against r²SCAN+rVV10": {"on_each_member's_sign": {"agree": 13, "disagree": 0}, "on_each_pair's_order": {"agree": 71, "disagree": 1, "too_close_to_tell": 6}, "mean_difference": -0.00962, "mean_absolute_difference_as_percent_of_the_mean_size": 7.5, "mean_absolute_difference_in_changes_between_members_as_percent_of_their_mean_size": 19.4}}}, {"quantity": "adsorption energy, in eV", "methods_and_checks": ["Plane-wave PAW in the DFT code. Sites and paths were searched on a learned potential that was corrected to each member's first method, and were converged in every semilocal one, while any hybrid's values are single points. An adsorption energy is from the clean slab and the free atom, and is negative where the atom binds. Against 26 measured adsorption energies of metal atoms, nearly all on metals, r²SCAN+rVV10's median error is 26% (0.53 eV; always guessing the measured median gives 15%), and it binds too strongly in 21. That misses our mark of 10%."], "members": [{"member": "Al", "r²SCAN+rVV10": -4.015, "PBEsol": -3.918, "RPBE": -3.333}, {"member": "Ti", "note": "Its own record lists a doubt.", "r²SCAN+rVV10": -4.667, "PBEsol": -5.348, "RPBE": -4.463}, {"member": "Mn", "r²SCAN+rVV10": -3.49, "PBEsol": -3.824, "RPBE": -3.041}, {"member": "Co", "note": "Its own record lists a doubt.", "r²SCAN+rVV10": -4.692, "PBEsol": -5.589, "RPBE": -4.398}, {"member": "Ni", "r²SCAN+rVV10": -4.984, "PBEsol": -5.578, "RPBE": -4.564}, {"member": "Cu", "r²SCAN+rVV10": -4.125, "PBEsol": -4.004, "RPBE": -3.285}, {"member": "Mo", "r²SCAN+rVV10": -4.88, "PBEsol": -5.832, "RPBE": -4.712}, {"member": "Ru", "r²SCAN+rVV10": -6.934, "PBEsol": -7.717, "RPBE": -6.417}, {"member": "Ag", "r²SCAN+rVV10": -3.488, "PBEsol": -3.36, "RPBE": -2.613}, {"member": "W", "r²SCAN+rVV10": -6.524, "PBEsol": -7.245, "RPBE": -6.098}, {"member": "Ir", "r²SCAN+rVV10": -8.454, "PBEsol": -8.944, "RPBE": -7.624}, {"member": "Pt", "r²SCAN+rVV10": -7.596, "PBEsol": -7.664, "RPBE": -6.537}, {"member": "Au", "r²SCAN+rVV10": -4.783, "PBEsol": -4.588, "RPBE": -3.692}], "agreement": {"margin": 0.02, "all methods": {"on_each_member's_sign": {"agree": 13, "disagree": 0}, "on_each_pair's_order": {"agree": 70, "disagree": 6, "too_close_to_tell": 2}}, "PBEsol against r²SCAN+rVV10": {"on_each_member's_sign": {"agree": 13, "disagree": 0}, "on_each_pair's_order": {"agree": 72, "disagree": 4, "too_close_to_tell": 2}, "mean_difference": -0.383, "mean_absolute_difference_as_percent_of_the_mean_size": 8.8, "mean_absolute_difference_in_changes_between_members_as_percent_of_their_mean_size": 27.9}, "RPBE against r²SCAN+rVV10": {"on_each_member's_sign": {"agree": 13, "disagree": 0}, "on_each_pair's_order": {"agree": 72, "disagree": 5, "too_close_to_tell": 1}, "mean_difference": 0.604, "mean_absolute_difference_as_percent_of_the_mean_size": 11.4, "mean_absolute_difference_in_changes_between_members_as_percent_of_their_mean_size": 20.6}}}]}